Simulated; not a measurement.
{"formula": "BaO3", "space_group": "Aea2", "property": "lattice thermal conductivity", "of": {"temperature_K": 300}, "method": {"name": "the phonons' Boltzmann equation with three-phonon, four-phonon and isotope scattering, and wave-like tunnelling between branches, on forces from r²SCAN", "program": "The DFT code, and phono3py 4.13, with our own scripts for the force constants, the four-phonon rates and the isotopes' scattering", "known_error": "In our test of r²SCAN near 300 K on 7 crystals with such strongly damped phonons, it was typically a factor of 1.4 from the measured value, and mostly too low. Our first tests had four-phonon rates from the quartic constants alone. With this record's method, on r²SCAN's or r²SCAN+rVV10's forces from the DFT code, 68 crystals' conductivities near 300 K lay a median of 12% above their measured values, and missed them by a factor of 1.3 on average. Most of those have no molecular ion."}, "notes": ["The conductivity is a mean over directions, for the perfect lattice as it is at 0 K, whether or not that survives to this temperature.", "The force constants were fitted to the forces in 178 randomly displaced supercells, with Born charges found by perturbation theory with r²SCAN.", "The strongest bonds set the cubic forces' share, which says little of a loosely held atom.", "The carriers' medians are weighted by the heat that each mode carries, and that of the free path needn't be the product of the other two. These medians follow whichever modes still carry the heat, so more scattering can raise them.", "Branches are counted from the lowest at each wavevector.", "The phonons' mesh has 1,458 wavevectors, and a listed mode's share of the heat is that of all its equivalent wavevectors together. The modes nearest Γ also stand for the longer waves that the mesh misses, so their shares, and those of the lowest frequencies, depend on the mesh. The four-phonon rates are sampled at random, so the lifetime and share of a mode that is scattered mostly that way can be far off.", "Tunnelling between branches is in the conductivity, and is left out of the shares of the heat and of the medians.", "The grains' walls are taken to scatter every phonon. The values by axis within one grain have the bulk crystal's tunnelling.", "An element's sites are numbered in the order in which the structure lists them.", "Wavevectors q are in the reciprocal axes of the conventional cell.", "The remaining notes are on the crystal's structure and ground state.", "The gap in r²SCAN is typically 20 to 30% too narrow, by our tests."], "caution": "Some of these results are doubtful; see the notes after them.", "structure": {"cell": {"a": 5.863, "b": 7.225, "c": 6.33}, "sites": [["Ba", "4a", 0, 0, 0], ["O", "4a", 0, 0, 0.4721], ["O", "8b", 0.093, 0.1436, 0.6061]], "relaxed_in": "r²SCAN", "starting_structure": "a calculated one from the Open Quantum Materials Database"}, "values": {"conductivity_W_per_m_K": 1.9, "conductivity_by_axis_W_per_m_K": {"a": 2.0, "b": 2.3, "c": 1.6}, "isotopically_pure_conductivity_W_per_m_K": 1.9, "conductivity_in_100_nm_grains_W_per_m_K": 1.5, "conductivity_by_axis_within_one_100_nm_grain_W_per_m_K": {"a": 1.6, "b": 1.8, "c": 1.2}, "frequency_below_which_heat_is_carried_in_100_nm_grains_cm-1": {"50%": 54, "90%": 106}, "percent_of_heat_by_the_lowest_three_branches_in_100_nm_grains": 68, "lattice_thermal_diffusivity_mm2_per_s": 0.97, "isochoric_heat_capacity_MJ_per_m3_K": 2.0, "heat_carriers": {"median_free_path_nm": null, "median_speed_km_per_s": 2.0, "median_lifetime_ps": null, "percent_of_heat_capacity_that_carries_half_the_heat": null}, "frequency_below_which_heat_is_carried_cm-1": {"50%": 44, "90%": 97}, "percent_of_heat_by_frequency_cm-1": {"0 to 20": 19, "20 to 40": 24, "40 to 60": 22, "60 to 80": 16, "80 to 100": 9, "100 to 120": 3, "120 to 140": 2, "over 140": 4}, "percent_of_heat_by_branch": {"1": 22, "2": 31, "3": 22, "4": 11, "5": 6, "6": 2, "7 to 24": 7}, "modes_that_carry_the_most_heat": [{"branch": 2, "at": "q = (1/9, 0, 0)", "equivalent_wavevectors": 2, "frequency_cm-1": 14, "speed_km_per_s": 2.1, "lifetime_ps": null, "percent_of_heat": null}, {"branch": 2, "at": "q = (0, 0, 1/9)", "equivalent_wavevectors": 2, "frequency_cm-1": 12, "speed_km_per_s": 2.0, "lifetime_ps": null, "percent_of_heat": null}, {"branch": 3, "at": "q = (1/9, 1/9, 1/9)", "equivalent_wavevectors": 8, "frequency_cm-1": 42, "speed_km_per_s": 4.2, "lifetime_ps": null, "percent_of_heat": null}, {"branch": 2, "at": "q = (1/9, 1/9, 0)", "equivalent_wavevectors": 4, "frequency_cm-1": 16, "speed_km_per_s": 2.0, "lifetime_ps": null, "percent_of_heat": null}, {"branch": 1, "at": "q = (0, 1/9, 0)", "equivalent_wavevectors": 2, "frequency_cm-1": 9, "speed_km_per_s": 1.7, "lifetime_ps": null, "percent_of_heat": null}, {"branch": 1, "at": "q = (0, 1/9, 1/9)", "equivalent_wavevectors": 4, "frequency_cm-1": 17, "speed_km_per_s": 2.1, "lifetime_ps": null, "percent_of_heat": null}, {"branch": 3, "at": "q = (1/9, 1/9, 0)", "equivalent_wavevectors": 4, "frequency_cm-1": 36, "speed_km_per_s": 4.4, "lifetime_ps": null, "percent_of_heat": null}, {"branch": 3, "at": "q = (0, 1/9, 1/9)", "equivalent_wavevectors": 4, "frequency_cm-1": 32, "speed_km_per_s": 4.1, "lifetime_ps": null, "percent_of_heat": null}], "heat_capacity_weighted_anharmonic_linewidth_percent_of_frequency": 5.0, "cubic_forces_at_classical_thermal_displacements_percent_of_harmonic": 21, "four_phonon_percent_of_heat_carrying_phonons_scattering": 24, "tunnelling_percent_of_conductivity": 10}, "ground_state": {"method": "r²SCAN", "program": "dft", "energy_above_hull_meV_per_atom": 103, "magnetic_order": "none"}, "notes_on_the_results": {"notes": ["The isotopes' scattering is by Tamura's formula, with each atom's density of modes from our own sum over 41,666 wavevectors, in place of phono3py's widths.", "The four-phonon rates are our own sum of the golden rule. Beside the quartic constants, their amplitude has the cubic ones in second order, which cancel much of the quartic term where stiff bonds swing.", "Resonances, which the three-phonon rates already count, are subtracted from the four-phonon ones, and a rate that then falls below zero is set to zero.", "In a piezoelectric crystal single modes' lifetimes are sensitive to the dynamical quadrupoles, which are left out. So the listed modes have no lifetimes or shares of the heat, and only the speed is given for the carriers.", "The conductivity would be 30% higher without four-phonon scattering, and 1% lower in the relaxation-time approximation.", "Our own correction for the longest sound waves, which phono3py's mesh samples poorly, gives 10% of the conductivity.", "Tunnelling isn't calculated again for the mean values without four-phonon scattering, with one isotope of each element and in grains, but is held at 0.19 W/(m K).", "By the fitted force constants, the lowest optical mode at Γ is 44 cm⁻¹, moving the atoms mostly along b, with 51% of its kinetic energy on Ba and 49% on O (30% on O2 and 19% on O1); and the lowest mode of the waves that double the cell, at q = (1/2, 1/2, 1/2), is 48 cm⁻¹, with 87% of its kinetic energy on Ba and 13% on O (12% on O2).", "At 300 K its phonons are strongly damped. Heat then also shifts their frequencies, which is left out, and can change the value by a third or more.", "A separate calculation of its harmonic spectrum, by frozen waves, found no imaginary mode at its own wavevectors."]}, "run_times": {"this_property": ["Drawing of randomly displaced supercells: 2 s on 4 vCPUs (AMD EPYC).", "r²SCAN single point, 176 runs: from 7 s (24 atoms, 2×2×2 k-mesh) to 24 s (40 atoms, 9 k-points) on 4 vCPUs (AMD EPYC), summing to 42 min.", "r²SCAN single point, 6 runs (40 atoms, 12 k-points): 9 to 11 s each on 16 vCPUs (AMD EPYC), summing to 62 s.", "r²SCAN DFPT permittivity and Born charges with their ground state (8 atoms, 128 k-points, further k-points of its own for the field's response): 21 s on 4 vCPUs (Intel Xeon 6975P-C).", "phono3py and our own script, phonon Boltzmann transport with three-phonon scattering and randomly sampled four-phonon processes, after a fit of force constants to given forces (8 atoms, 1,458 three-phonon q-points): 14 min on 16 vCPUs (AMD EPYC).", "Together these used 6.7 vCPU-hours."]}}